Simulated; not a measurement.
{"formula": "Ti6TaIn3", "space_group": "P2_1/m", "property": "magnetic ground state among collinear orders", "method": {"name": "r²SCAN", "program": "dft", "known_error": "On metals with no moment on V to Ni or in an f shell in our tests, it told rightly whether a magnet has a net moment or is an antiferromagnet in 4 of 7, gave moments to 7 of 18 that have no magnetic order, and made weak magnets' moments several times too large. Its competing phases and elements may have used any of our builds. Put on one zero, their energies agreed within 0.13 meV per atom in nine of ten, but about one magnetic run in fifty ended in another state."}, "notes": ["The moments are spins alone, and a site's is that within a sphere whose radius is about 0.4 of its atom's shortest bond.", "A label such as Ti1 counts that element's sites, in the structure's order.", "The values with spin–orbit coupling rest on a further run, with no atom moved and the spins started along c. All the others leave it out.", "r²SCAN can give a metal moments that are too large, or that the real one lacks, and can choose the wrong order."], "caution": "Some of these results are doubtful; see the notes after them.", "structure": {"cell": {"a": 8.131, "b": 4.718, "c": 10.053, "beta": 106.55}, "sites": [["Ti", "2e", 0.0526, 0.25, 0.3864], ["Ti", "2e", 0.1525, 0.25, 0.6964], ["Ti", "2e", 0.232, 0.25, 0.9851], ["Ti", "2e", 0.455, 0.25, 0.5878], ["Ti", "2e", 0.662, 0.25, 0.1974], ["Ti", "2e", 0.8693, 0.25, 0.8067], ["Ta", "2e", 0.9502, 0.25, 0.1009], ["In", "2e", 0.3442, 0.25, 0.284], ["In", "2e", 0.5514, 0.25, 0.8951], ["In", "2e", 0.7683, 0.25, 0.4943]], "relaxed_in": "r²SCAN", "starting_structure": "a calculated one from the Alexandria database"}, "values": {"magnetic_order": "ferrimagnetic", "kind_of_order_is_decided_in_this_method": true, "net_moment_μB_per_formula_unit": 2.23, "magnetisation_T": 0.14, "site_moments_μB": {"Ti1": 0.59, "Ti2": 1.19, "Ti3": 0.13, "Ti4": -0.54, "Ti5": 0.4, "Ti6": 0.03, "Ta": -0.08}, "spin_polarisation_at_fermi_level_percent": -6, "with_spin_orbit": {"sizes_of_spin_moments_μB": {"Ti": {"from": 0.05, "to": 1.19}}, "net_spin_moment_μB_per_formula_unit": 2.29}, "without_it_on_the_same_k_points": {"sizes_of_spin_moments_μB": {"Ti": {"from": 0.04, "to": 1.19}}, "net_spin_moment_μB_per_formula_unit": 2.29}, "list_of_orders": [{"order": "the ground state's order (spins opposed in none of the Ti1–Ti2 pairs at 2.99 Å, all of the Ti2–Ti4 pairs at 3.05 Å and none of the Ti5–Ti5 pairs at 4.66 Å)", "energy_meV_per_magnetic_atom": -17.9}, {"order": "spins opposed in none of the Ti1–Ti2 pairs at 2.99 Å, none of the Ti2–Ti4 pairs at 3.05 Å and all of the Ti5–Ti5 pairs at 4.66 Å", "energy_meV_per_magnetic_atom": -4.9}, {"order": "spins opposed in none of the Ti1–Ti2 pairs at 2.99 Å, all of the Ti2–Ti4 pairs at 3.05 Å and all of the Ti5–Ti5 pairs at 4.66 Å", "energy_meV_per_magnetic_atom": -4.4}, {"order": "parallel spins", "energy_meV_per_magnetic_atom": 0}]}, "ground_state": {"method": "r²SCAN", "program": "dft", "energy_above_hull_meV_per_atom": 23}, "notes_on_the_results": {"notes": ["By their coarse meshes of k-points, the list's energies can be several meV off.", "The polarisation is averaged over about 0.1 eV, and is negative since it favours the minority spin.", "This is the lowest state found from 45 collinear starts. The list's distances and energies, per magnetic atom, are from rougher runs with fewer k-points, on the structure relaxed from parallel spins. With the two compared states relaxed and with the full k-points, this state lies 30 meV per magnetic atom below parallel spins. The list leaves out further states, from −3.8 up. The atoms that count as magnetic here are 1/6 of the Ti."]}}